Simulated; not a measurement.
{"film": "amorphous InGaZnO₄ (cooled at 3 K/ps)", "defect": "one added O", "series": "Added O atoms in amorphous InGaZnO₄ (cooled at 3 K/ps), from site to site", "method": "Plane-wave PAW DFT in our DFT code, at the one k-point (¼, ¼, ¼) and at the film's own fixed lattice. r²SCAN found the structures, with the middle of a smooth cutoff at 330 eV in the searches and then at 540 eV. HSE06, DD-PBE0 and HISS are single points at those structures, at 510 eV. DD-PBE0 has 1/ε∞ = 0.275 of exact exchange, by the film's calculated ε∞, and HISS is a double range-separated hybrid. An even number of electrons was relaxed without spin, and then tested for a lower magnetic state in r²SCAN, but in the hybrids only at a peroxide's saddles with a narrow gap. \"HSE06, relaxed\" is no single point, but has each structure converged again in HSE06. At each charge DFT relaxed starting structures about the site. Where a first round of those gave a form of the wanted sort, with an even number of electrons, a learned potential proposed more. The lowest form of that sort was taken, which needn't be the lowest in the cell. Where hops were searched, it then settled, step by step, into any lower minimum that it reaches with its charge kept, either over less than 0.2 eV or, if that minimum is no hop away, by a way no higher than its lowest hop. The film wasn't annealed about it. At −2 the added O is an oxide ion like the rest, and is taken to be the one that is left over when all O are matched to the perfect film's sites by the least movement. At 0 two O are bonded, as a peroxide. The first starts lay within about 3.5 Å of the chosen O, and were followed wherever they relaxed to. The charge −1, which has one hole within 4.2 Å of the added O, was searched from their forms. A single hole counts as trapped if two atoms have at least 0.45 of its spin in r²SCAN, by Hirshfeld's moments. r²SCAN tends to spread a hole, and to distort the film too little about it. It may find none where a hybrid would, and the hybrids' single points may bind one too weakly. That, or a missed form, would make the correlation energy U too low. So a hole was also relaxed in HSE06 directly, with the metals pushed back from one O near the defect, and the spin set there. It began from r²SCAN's lowest minimum, or from the form with no hole, and r²SCAN's starts may include its result. In \"HSE06, relaxed\", levels and comparisons between sites take the lower of the two forms, unless that hole went over 4.2 Å away. Where it's over 0.1 eV the lower, those comparisons leave out the other methods' values that involve this charge, as a film's means always do. They leave out those values in every method where HSE06's hole didn't stay at the defect, and r²SCAN's lies over 0.2 eV above one that spread or went elsewhere. A formation energy has the Fermi level at the same method's conduction edge, counts O from ½O₂ at rest, and has Kumagai and Oba's correction for a charge's images. A level (q/q′) is the Fermi level at which those charges' lowest forms tie. Unless they say otherwise, levels are counted from the same method's conduction edge in the perfect cell, with its atoms at rest, so a positive one is in the band. The valence edge is that cell's highest filled level, and a level under it means that the holes would rather be in the band. Two charges' forms may lie at different places, and what is calculated from both then includes the energy of that move. The edges are from a 2×2×2 mesh through Γ. Electrons that spread over more than a quarter of the atoms are the band's, and give no value. Atoms' charges and spins, lengths and harmonic wavenumbers are r²SCAN's, the last with all but the defect's own atoms held. A free energy adds the ideal gases, those atoms' modes and an O₂'s spin states, less the chosen O's three modes for each O of the film that those atoms include or replace, and no other change in the film's vibrations or edges. To see whether the glass itself had relaxed, each of r²SCAN's forms was undone and relaxed, which can miss a gain. A form one hop away wasn't, and may include one. It's the end of a hop that was recorded, and others may end lower. In, Ga and Zn count as bonded to O, F or N within 2.65, 2.35 and 2.5 Å, and to Cl within 0.35 more. Two anions are bonded within 2.1 Å, or 2.3 with Cl. A metal's count of O leaves out an added O₂. Its bond to O is broken or made if it passes that length by 0.15 Å on both sides. Coordinates are in Å from the middle of the defect's anions, or from the O that has most of a lone hole, as are a form's distances to the chosen site and to other forms. The film's change leaves out any atom that is added or taken out, with its bonds.", "film's_making": "The film is modelled by 8 cubic, periodic and stoichiometric cells of 168 atoms, with no surface and no hydrogen of their own. A learned potential cooled each from a melt, at 3 K/ps from 1,900 to 700 K, at no pressure. r²SCAN relaxed the cells to zero pressure, though a cube keeps a shear stress of about 1 GPa, and aged them: it put a vacancy (neutral, and +2) or a proton at each O, or a hydride beside each metal atom, relaxed, undid that and relaxed again, and kept any form that was over 0.04 eV lower with no O–O or metal–metal bond. A wider search can still find lower ones. A sputtered or ALD film isn't made so, and its structure may differ.", "known_errors": "At 30 sites of ten such defects in three compositions, r²SCAN's search was repeated with up to twice the starts and other random shakes. Of their 55 forms, 51 kept their energy within 0.05 eV. The other four differed by 0.3 to 0.5 eV (20 to 35% of r²SCAN's mean gap), two each way, so a search can miss a lower form. In cells four times as large, relaxed again in r²SCAN at the lower cutoff and with no new search, 55 formation energies moved by 0.13 eV, and 39 levels by 0.12 (root mean squares; both about 9% of that gap). Those of charged added O, of two holes and of two trapped electrons moved by up to 0.5. At the same structures, 16 r²SCAN levels differed in VASP by 0.04 eV, and 47 formation energies by 0.08 (root mean squares; 3 and 6% of that gap). From each method's conduction edge, 27 two-electron levels of added O, and of N, F or Cl in an O's place, lay on average 0.60 eV higher in r²SCAN than in the RPA with G₀W₀'s edge, and 0.42 higher in HSE06 (20 and 14% of G₀W₀'s gap). DD-PBE0's and HISS's differed from the RPA's by 2 and 4% of it (root mean squares).", "lab_check": "No energy or level of this defect in an amorphous film was compared with a measurement, so those and their trends with composition are unchecked. We found no sound measured energy of a peroxide of In, Ga or Zn. In crystals, the enthalpies of making Li₂O₂, SrO₂ and BaO₂ from their metals' oxides and O₂ were compared with measured ones, at 298 K and with r²SCAN's harmonic modes. HSE06's were too high by 0.29 eV for each added O (a root mean square; 49% of their size), which misses our bar of 0.2 eV, DD-PBE0's by 49%, HISS's by 41% and r²SCAN's by 27%. HSE06's changes between metals were off by 17% of the measured changes, within our bar of 50%. HSE06's gap of amorphous InGaZnO₄ is 21% under measured ones, and DD-PBE0's and HISS's are 8 to 9% over.", "cell": {"atoms": "In24 Ga24 Zn24 O96", "side_Å": 12.8, "film's_density_g/cm³": 5.88}, "site": "cell 8, site 156, an O that was chosen at random, apart from its cell's others", "cell's_gap_eV": {"r²SCAN": 1.43, "HSE06": 2.55, "DD-PBE0": 3.5, "HISS": 3.5, "HSE06, relaxed": 2.6}, "calculated_static_permittivity_in_the_correction": 12.8, "charges": [{"charge": "0", "starting_structures": "54", "it_is": "a peroxide ion", "bonds": ["O–O at 1.486 Å"], "its_anions": [{"atom": "O", "its_metals_(and_how_many_O_each_has)": "Ga at 1.93 Å (4 O), Ga at 1.94 Å (4 O)", "Bader_charge_e": -0.76}, {"atom": "O", "its_metals_(and_how_many_O_each_has)": "In at 2.25 Å (6 O), Zn at 2.38 Å (5 O)", "Bader_charge_e": -0.69}], "from_the_chosen_site_Å": 3.72, "film's_change": {"furthest_move": "In by 0.76 Å", "move_over_0.5_Å": "1 In and 2 Zn", "bonds_broken": "1 In–O and 2 Zn–O", "bonds_made": "2 In–O"}, "atoms_within_3.5_Å_xyz": "O -0.60 0.42 -0.14; O 0.60 -0.42 0.14; Ga -1.93 -0.72 0.70; Ga -0.18 2.19 0.49; In 1.93 -0.88 -1.62; Zn 0.74 -0.74 2.50; O -1.62 -2.25 -0.30; O 1.00 1.88 1.85; O -1.21 -1.07 2.39; Zn 2.63 1.21 0.97; In 0.23 -3.11 0.15; O 1.11 2.89 -0.63; O 0.28 -1.81 -2.75; O 2.70 -0.56 1.86; O 3.13 0.82 -0.82; O 2.25 -2.60 -0.47", "its_own_atoms'_wavenumbers_cm⁻¹": [865, 568, 371, 338, 261, 233], "formation_energy_eV": {"r²SCAN": 0.72, "HSE06": 1.01, "DD-PBE0": 1.02, "HISS": 1.02, "HSE06, relaxed": 1.0}, "to_add_for_a_free_energy_eV": {"against": "0.2 bar of O₂"}}, {"charge": "−1", "starting_structures": "8", "its_anions": [{"atom": "O", "its_metals_(and_how_many_O_each_has)": "In at 2.17 Å (6 O), Zn at 2.20 Å (6 O), In at 2.28 Å (6 O)", "Bader_charge_e": -0.92, "spin": 0.62}], "atoms_with_at_least_0.1_of_the_hole's_spin": [{"atom": "O", "its_metals_(and_how_many_O_each_has)": "In at 2.17 Å (6 O), Zn at 2.20 Å (6 O), In at 2.28 Å (6 O)", "Bader_charge_e": -0.92, "spin": 0.62, "is_the_defect's_own_atom": true}, {"atom": "O", "its_metals_(and_how_many_O_each_has)": "Ga at 1.84 Å (4 O), Ga at 1.88 Å (4 O), Zn at 2.04 Å (4 O)", "Bader_charge_e": -1.18, "spin": 0.23, "from_the_first_Å": 2.25, "is_the_defect's_own_atom": false}], "from_the_chosen_site_Å": 4.41, "film's_change": {"furthest_move": "Zn by 0.87 Å", "move_over_0.5_Å": "1 Zn and 1 In", "bonds_broken": "1 In–O and 1 Zn–O", "bonds_made": "1 In–O and 1 Zn–O"}, "atoms_within_3.5_Å_xyz": "O 0.00 0.00 0.00; In 1.24 -0.13 -1.78; Zn 0.08 0.13 2.20; O -1.62 1.46 -0.56; In -0.50 -2.22 -0.03; Ga -2.54 0.17 0.45; O 2.10 0.21 1.63; O 1.68 -1.96 -0.71; O 0.63 -1.91 1.86; O -2.40 -1.43 -0.50; O -1.88 -0.23 2.16; Ga 2.25 -1.49 1.00; Zn 1.95 2.00 0.78; O 0.24 2.51 1.64; O 2.42 1.62 -1.02; Ga -0.92 2.94 0.28; O -0.42 -1.03 -2.94", "formation_energy_eV": {"r²SCAN": 0.15, "HSE06": 0.49, "DD-PBE0": 0.1, "HISS": 0.14, "HSE06, relaxed": 0.45}, "of_which_the_images'_correction_in_r²SCAN_eV": 0.1, "the_hole_as_it_relaxed_in_HSE06_directly,_with_that_method's_lengths_and_spins": {"its_anions": [{"atom": "O", "its_metals_(and_how_many_O_each_has)": "In at 2.18 Å (6 O), Zn at 2.27 Å (5 O), In at 2.32 Å (6 O)", "spin": 0.71}], "atoms_with_at_least_0.1_of_the_hole's_spin": [{"atom": "O", "its_metals_(and_how_many_O_each_has)": "In at 2.18 Å (6 O), Zn at 2.27 Å (5 O), In at 2.32 Å (6 O)", "spin": 0.71, "is_the_defect's_own_atom": true}, {"atom": "O", "its_metals_(and_how_many_O_each_has)": "Ga at 1.83 Å (4 O), Ga at 1.87 Å (4 O), Zn at 2.03 Å (4 O)", "spin": 0.18, "from_the_first_Å": 2.24, "is_the_defect's_own_atom": false}], "from_the_chosen_site_Å": 4.42, "from_the_other_charges'_forms_Å": {"0": 1.1, "−2": 0.3}, "film's_change": {"furthest_move": "Zn by 0.79 Å", "move_over_0.5_Å": "1 Zn and 1 In", "bonds_broken": "1 In–O and 1 Zn–O", "bonds_made": "1 In–O and 1 Zn–O"}, "formation_energy_eV": {"HSE06, relaxed": 0.45}}}, {"charge": "−2", "starting_structures": "39", "it_is": "an oxide ion", "its_anions": [{"atom": "O", "its_metals_(and_how_many_O_each_has)": "In at 2.11 Å (6 O), Zn at 2.12 Å (5 O), Ga at 2.12 Å (5 O), In at 2.16 Å (6 O)", "Bader_charge_e": -1.3}], "from_the_chosen_site_Å": 4.39, "film's_change": {"furthest_move": "Zn by 0.81 Å", "move_over_0.5_Å": "1 Zn and 1 O", "bonds_broken": "1 Zn–O", "bonds_made": "1 Zn–O"}, "atoms_within_3.5_Å_xyz": "O 0.00 0.00 0.00; In -0.36 -2.08 -0.11; Zn 0.24 0.16 2.10; Ga -2.07 0.41 0.21; In 1.25 0.08 -1.76; O -1.49 1.87 -0.82; O -1.74 -0.04 2.04; O -2.30 -1.23 -0.67; O 1.84 -1.82 -0.85; O 0.87 -1.84 1.82; O 2.26 0.35 1.54; Ga 2.40 -1.33 0.86; Zn 2.05 2.15 0.74; O -0.28 -0.84 -3.06; O 0.37 2.79 1.50; O 2.47 1.82 -1.07; Ga -0.79 3.24 0.14", "its_own_atoms'_wavenumbers_cm⁻¹": [485, 456, 406], "highest_filled_Kohn–Sham_level,_where_it's_over_the_valence_edge_and_lies_at_the_defect,_from_the_conduction_edge_eV": {"r²SCAN": -0.84, "HSE06": -1.94, "DD-PBE0": -2.88, "HISS": -2.89, "HSE06, relaxed": -1.98}, "formation_energy_eV": {"r²SCAN": -0.5, "HSE06": -0.59, "DD-PBE0": -1.4, "HISS": -1.47, "HSE06, relaxed": -0.65}, "of_which_the_images'_correction_in_r²SCAN_eV": 0.42, "to_add_for_a_free_energy_eV": {"against": "0.2 bar of O₂", "100 °C": 0.39}}], "between_the_charges'_forms_in_r²SCAN_Å": {"0 and −1": 1.1, "0 and −2": 1.2, "−1 and −2": 0.3}, "levels_from_the_conduction_edge_eV": {"(0/−2)": {"r²SCAN": -0.61, "HSE06": -0.8, "DD-PBE0": -1.21, "HISS": -1.25, "HSE06, relaxed": -0.83}, "(0/−1)": {"r²SCAN": -0.57, "HSE06": -0.52, "DD-PBE0": -0.92, "HISS": -0.89, "HSE06, relaxed": -0.55}, "(−1/−2)": {"r²SCAN": -0.65, "HSE06": -1.08, "DD-PBE0": -1.5, "HISS": -1.6, "HSE06, relaxed": -1.1}}, "those_levels_over_the_valence_edge_eV": {"(0/−2)": {"r²SCAN": 0.82, "HSE06": 1.75, "DD-PBE0": 2.29, "HISS": 2.25, "HSE06, relaxed": 1.77}, "(0/−1)": {"r²SCAN": 0.86, "HSE06": 2.03, "DD-PBE0": 2.58, "HISS": 2.61, "HSE06, relaxed": 2.05}, "(−1/−2)": {"r²SCAN": 0.78, "HSE06": 1.47, "DD-PBE0": 2.0, "HISS": 1.89, "HSE06, relaxed": 1.5}}, "correlation_energy_U,_the_second_electron's_level_less_the_first's_eV": {"r²SCAN": -0.08, "HSE06": -0.56, "DD-PBE0": -0.58, "HISS": -0.72, "HSE06, relaxed": -0.55}, "stablest_of_these_charges_at_the_conduction_edge,_before_any_hop": {"r²SCAN": "−2", "HSE06": "−2", "DD-PBE0": "−2", "HISS": "−2", "HSE06, relaxed": "−2"}, "those_methods_agree_on_it": true, "note_on_the_runs": "A run of rough relaxations has up to four, with the time of all and the steps of the longest.", "run_times": ["rough r²SCAN relaxations of a search, in our DFT code, 37 runs (168 to 169 atoms): 95 to 2,161 s each on 4 vCPUs (AMD EPYC, Intel Xeon).", "relaxations with a learned potential, and not DFT, 2 runs (169 atoms): 7 to 8 s each on one shared H100.", "r²SCAN relaxation and single point, in our DFT code, 6 runs (168 to 169 atoms): 174 to 843 s each on 8 vCPUs (AMD EPYC, Intel Xeon).", "single points in HSE06, DD-PBE0, HISS, with the search for lower states, in our DFT code, 3 runs (169 atoms): 39 to 93 s each on one H100.", "HSE06 relaxation and single point, in our DFT code, 4 runs (169 atoms): 22 to 51 s each on one H100.", "r²SCAN force constants by finite differences, in our DFT code, 3 runs (168 to 169 atoms): 176 to 286 s each on 8 vCPUs (AMD EPYC).", "the molecule O₂ in each method, in our DFT code (2 atoms): 256 s on 8 vCPUs (AMD EPYC).", "rough r²SCAN relaxations of a search, in our DFT code (168 atoms): 69 s on 8 vCPUs (AMD EPYC).", "single points in HSE06, DD-PBE0, HISS, with the search for lower states, in our DFT code (168 atoms): 41 s on one H200.", "HSE06 relaxation and single point, in our DFT code (168 atoms): 24 s on one H200.", "single points in r²SCAN, HSE06, DD-PBE0, HISS, with the search for lower states, in our DFT code (168 atoms): 112 s on one H200.", "single points in HSE06, with the search for lower states, in our DFT code (168 atoms): 37 s on one H200."]}